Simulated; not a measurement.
{"formula": "Cs2NaSmCl6", "space_group": "Fm-3m", "property": "Seebeck coefficient against doping and temperature", "of": {"carriers": "electrons"}, "method": {"name": "Boltzmann equation at a constant relaxation time, on r²SCAN's bands with spin–orbit coupling and without rVV10", "program": "VASP 6.6.1 and BoltzTraP2 26.3.1", "known_error": "In our only tests with gaps over 1 eV in r²SCAN, on three oxides and TiCoSb, whose gaps reach 2.2 eV, it fell short of all 14 measured coefficients, typically by a third."}, "notes": ["The bands are VASP's, with its own PAW files, since our DFT code can't give spin–orbit coupling with the PAW files that we made to hold 4f in the core. So their gap without the coupling can differ from the ground state's.", "BoltzTraP2 interpolated the bands from 34 k-points that symmetry leaves distinct, and misses further points near the edges by about 1 meV.", "Each mass is that of one parabolic band with as many electrons and the same conductivity or Seebeck coefficient.", "While one sign of carrier conducts, the coefficient depends on how the relaxation time changes with energy, and not on its length. The second set of values has scattering in proportion to the density of states, which in doped crystals missed measurements by more, nearly always falling short, and sometimes had the wrong sign.", "Doping only moves the Fermi level in the static crystal's bands, which is crude at 10²¹ per cm³. Phonon drag and polarons are left out, and whether the crystal can be so doped or so heated isn't calculated.", "The remaining notes are on the crystal's structure and ground state.", "Sm is calculated as trivalent, with its 4f electrons held in the core, so their moment and levels are left out. Its PAW file is pslibrary's, regenerated with an added f projector that was set by agreement with VASP.", "Sm's empty 4f level may really lie below the conduction band, and narrow the gap.", "The gap in r²SCAN+rVV10 is usually too narrow, unless a real 4f level lies inside it."], "caution": "Some of these results are doubtful; see the notes after them.", "structure": {"cell": {"a": 10.742}, "sites": [["Cs", "8c", 0.25, 0.25, 0.25], ["Na", "4a", 0, 0, 0], ["Sm", "4b", 0.5, 0.5, 0.5], ["Cl", "24e", 0.2511, 0, 0]], "relaxed_in": "r²SCAN+rVV10", "starting_structure": "a calculated one from the Materials Project"}, "values": {"net_doping_per_cm3": [1e+18, 1e+19, 1e+20, 1e+21], "seebeck_coefficient_microvolt_per_K": {"300 K": [-627, -429, -240, -96], "600 K": [-731, -533, -337, -156], "900 K": [-779, -581, -383, -190]}, "seebeck_coefficient_with_scattering_by_density_of_states_microvolt_per_K": {"300 K": [-553, -356, -170, -31], "600 K": [-654, -456, -261, -86], "900 K": [-714, -516, -319, -133]}, "conductivity_over_relaxation_time_1e18_per_ohm_m_s": {"300 K": [0.015, 0.15, 1.5, 12], "600 K": [0.012, 0.12, 1.1, 9.7], "900 K": [0.0086, 0.086, 0.85, 7.6]}, "fermi_level_above_the_conduction_band_bottom_eV": {"300 K": [-0.12, -0.06, 0.0, 0.1], "600 K": [-0.31, -0.19, -0.07, 0.07], "900 K": [-0.53, -0.35, -0.17, 0.02]}, "conductivity_mass_in_electron_masses": {"300 K": [1.8, 1.8, 1.9, 2.3], "600 K": [2.4, 2.4, 2.5, 2.9], "900 K": [3.3, 3.3, 3.3, 3.7]}, "seebeck_mass_in_electron_masses": {"300 K": [2.8, 2.8, 2.9, 3.4], "600 K": [3.1, 3.2, 3.2, 3.2], "900 K": [3.0, 3.0, 3.0, 2.9]}, "highest_power_factor_over_relaxation_time_1e10_W_per_m_K2_s": {"300 K": 12, "600 K": 24, "900 K": 28}, "doping_at_that_power_factor_per_cm3": {"300 K": 6e+20, "600 K": 9e+20, "900 K": 1e+21}, "seebeck_coefficient_at_that_power_factor_microvolt_per_K": {"300 K": -120, "600 K": -167, "900 K": -190}, "gap_of_these_bands_eV": 5.48}, "ground_state": {"method": "r²SCAN+rVV10", "program": "our DFT code", "energy_above_hull_meV_per_atom": 0, "magnetic_order_without_4f_moments": "none"}, "notes_on_the_results": {"notes": ["The bands have a gap of 5.48 eV, against a gap of 5.56 eV without spin–orbit coupling. The 4f electrons of Sm are held in the core. That leaves out their moments, which would scatter the carriers, and their levels, which may lie in the gap and trap them.", "Within 0.3 eV of their bottom, the conduction bands have minima at Γ (one valley, shared by 2 bands) and at Γ (one valley, 0.14 eV higher).", "The highest power factor is sought among the dopings of 10¹⁷ to 10²¹ per cm³ that give the coefficient the carriers' own sign, and leave the Fermi level within 0.5 eV of the gap. At 900 K it is still rising at one of those limits."]}, "run_times": {"this_property": ["VASP, r²SCAN single point, 2 runs (10 atoms): 65 s (16 k-points, light settings) and 2.2 min (4×4×4 k-mesh) on 4 vCPUs (AMD EPYC).", "VASP, r²SCAN single point with band energies (10 atoms, 3×3×3 k-mesh, bands at 22 k-points): 3.0 min on 16 vCPUs (AMD EPYC).", "VASP, r²SCAN+SOC single point with band energies, 2 runs (10 atoms, 3×3×3 k-mesh): 8.5 min (bands at 10 k-points) and 19 min (bands at 44 k-points) on 16 vCPUs.", "BoltzTraP2, band interpolation and Boltzmann transport (10 atoms, 16 bands, 34 irreducible k-points): 4 s on 4 vCPUs (AMD EPYC).", "BoltzTraP2, band interpolation and search for valleys (10 atoms, 16 bands, 34 irreducible k-points): 2 s on 4 vCPUs (AMD EPYC).", "Together these used 8.5 vCPU-hours."]}}